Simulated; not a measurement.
{"material": "amorphous Ge₃₁Te₅₆Se₁₃", "nominal_atomic_percent": {"Ge": 31.0, "Se": 13.0, "Te": 56.0}, "how_its_cells_were_made": "A learned potential (a NEP) cooled 6 melts of about 100 atoms (starting temperature 1200 K) at 0.7 K/ps, under 0.3 GPa, and another, PET-MAD, annealed them. VASP, in r²SCAN+rVV10 without spin, then relaxed each glass's atoms and volume at 0 K. The melts were cooled under a load, which was chosen to bring six trial glasses near their measured densities. So fast a quench leaves more disorder than a real glass has, and the composition may really crystallise or unmix.", "cell": "Number 6 of 6. One cell's values scatter about the glass's.", "atoms_in_the_cell": {"Ge": 31, "Se": 13, "Te": 56}, "structure": {"method": "A learned potential's quench, last relaxed in r²SCAN+rVV10 by our DFT code.", "cubic_cell_side_angstrom": 14.819, "positions_angstrom": {"Ge": [[2.48, 6.11, 7.06], [7.5, 1.27, 13.3], [11.17, 3.2, 11.62], [13.57, 5.86, 12.86], [4.81, 6.44, 14.38], [5.47, 1.31, 7.65], [14.5, 6.7, 5.58], [9.56, 10.2, 8.08], [7.36, 4.85, 2.07], [4.78, 5.66, 4.16], [8.54, 1.43, 2.28], [14.03, 4.9, 8.73], [12.31, 9.38, 10.76], [2.37, 9.87, 5.15], [5.19, 11.77, 6.15], [3.63, 9.85, 13.15], [0.03, 13.37, 12.85], [12.23, 8.16, 14.72], [11.11, 3.66, 1.3], [14.52, 10.98, 13.33], [2.0, 14.68, 13.5], [5.57, 4.86, 7.77], [9.5, 10.23, 13.48], [1.97, 13.47, 5.81], [8.34, 1.36, 6.07], [2.19, 2.43, 7.07], [5.39, 3.48, 1.18], [14.2, 0.5, 1.41], [3.55, 12.2, 2.67], [14.49, 1.11, 10.61], [13.83, 0.04, 4.84]], "Se": [[4.5, 7.12, 6.2], [6.88, 6.73, 3.41], [1.37, 11.83, 3.85], [1.35, 4.96, 5.29], [10.17, 1.42, 0.58], [5.28, 4.2, 13.68], [1.16, 0.92, 4.62], [2.89, 11.2, 7.18], [8.67, 3.48, 3.51], [13.19, 13.71, 2.84], [14.38, 7.09, 14.71], [6.98, 14.38, 7.1], [14.82, 13.57, 10.47]], "Te": [[5.06, 3.03, 5.68], [4.42, 13.98, 4.58], [1.81, 10.64, 0.04], [7.2, 12.5, 3.68], [3.23, 0.29, 8.46], [8.54, 5.27, 7.18], [3.15, 7.35, 12.58], [5.73, 6.95, 10.38], [9.17, 14.06, 12.42], [0.53, 5.28, 11.09], [10.15, 6.97, 5.63], [13.01, 10.6, 0.8], [7.03, 7.85, 14.4], [9.07, 10.39, 3.78], [13.7, 2.89, 2.31], [3.22, 6.47, 1.76], [14.45, 2.18, 8.25], [11.9, 1.86, 4.93], [6.06, 0.98, 1.5], [4.24, 8.99, 9.03], [8.0, 9.27, 6.15], [5.45, 0.94, 11.52], [11.7, 8.59, 8.35], [11.51, 5.01, 9.79], [10.7, 1.22, 7.37], [12.69, 3.55, 13.79], [4.16, 11.15, 10.95], [0.76, 7.95, 7.68], [2.81, 3.7, 1.72], [2.01, 0.19, 1.28], [6.85, 2.77, 9.34], [0.0, 8.22, 3.48], [12.18, 8.9, 3.62], [10.68, 7.22, 1.8], [10.38, 11.66, 0.77], [7.82, 10.43, 10.03], [8.86, 5.32, 14.69], [8.57, 3.51, 12.06], [7.94, 13.19, 9.91], [11.84, 0.85, 10.82], [7.55, 12.16, 13.8], [5.41, 10.06, 0.24], [10.19, 12.68, 7.65], [9.28, 14.46, 4.05], [1.43, 2.12, 12.29], [8.31, 6.94, 9.44], [4.93, 10.07, 3.95], [13.92, 13.12, 6.78], [11.31, 11.49, 11.84], [12.92, 14.59, 14.07], [3.0, 4.4, 8.97], [0.05, 9.55, 11.14], [12.4, 5.17, 5.59], [11.34, 7.23, 12.28], [11.79, 11.81, 5.49], [4.37, 13.65, 13.15]]}}, "density": {"method": "The volume that VASP's r²SCAN+rVV10 gave after the learned potential's quench.", "known_error": "It was about 4% under the measured density in 32 chalcogenide glasses and films.", "g_per_cm3": 5.32}, "thermal_conductivity": {"method": "Calculated by the harmonic theory of Allen and Feldman, in r²SCAN+rVV10 without spin, by our plane-wave PAW DFT code. That relaxed the cell's atoms again at its volume, to 0.003 eV/Å, and found its force constants by perturbation theory, at 300 eV and Γ. They were interpolated to 4×4×4 wavevectors. The long-ranged forces of the Born charges are left out in this cell, where the filled and empty levels at that k-point, which may be a defect's, lie within 0.5 eV, and the levels there are smeared by 0.05 eV. A mode's diffusivity sums its couplings to the others by the heat flux, and we gave that sum's delta function a Gaussian's standard deviation of 0.3 meV, which is four spacings of the lower half of the modes. The modes have Bose–Einstein statistics, and the structure is frozen at every temperature. Anharmonicity, the long free paths of sound waves, any electrons' heat and a film's interfaces are left out.", "known_error": "It usually reads low, and it failed its check on changes. For about 35 chalcogenide glasses and films at room temperature, it gave a median of about 0.75 of the measured value, and 0.6 to 1.15 for eight in ten. Most bulk selenides read about 0.7, as did Ge₂Sb₂Te₅, the best-measured film, while one laboratory's films and two Te-rich glasses mostly read high. It followed the changes among bulk Ge–Ga–Se glasses, but among like tellurides it did worse than assuming none. Other temperatures are unchecked, and many such glasses soften or crystallise below 600 K.", "at_300_k_w_per_m_k": 0.141, "along_x_y_and_z_at_300_k_w_per_m_k": [0.158, 0.133, 0.133], "by_temperature_w_per_m_k": {"100 K": 0.133, "150 K": 0.138, "200 K": 0.14, "250 K": 0.141, "300 K": 0.141, "400 K": 0.142, "500 K": 0.142, "600 K": 0.142}}, "run_times": ["r²SCAN+rVV10 relaxation, perturbation theory and Allen–Feldman sums in our DFT code (100 atoms): 2,825 s on 16 vCPUs (AMD EPYC)."]}